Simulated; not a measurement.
{"formula": "RaTaF7", "space_group": "P2_1/m", "property": "relaxed structure and formation energy", "method": {"name": "r²SCAN", "program": "dft", "known_error": "On oxides and halides in our tests, it missed measured formation enthalpies by 0.07 eV per atom and volumes by 1% on average."}, "notes": ["The values with spin–orbit coupling rest on a further run, with no atom moved. All the others leave it out.", "The hull is built from a list of measured and predicted phases of these elements, in the same method. Most of those were relaxed by a learned potential and then loosely by DFT, which in a few left the potential's cell as it was.", "In our tests the cohesive energies of 22 transition metals missed by 0.4 eV per atom on average, and a compound carries its elements' errors in proportion.", "A label such as F1 counts that element's sites, in the structure's order.", "The formation energy is relative to bcc Ra, bcc Ta and F₂ molecules.", "Nearly all the compounds of Ra from which the hull is built are copies of like elements' compounds, so a missing competing phase is likelier than usual.", "Radium has no stable isotope, so this crystal is radioactive.", "The gap of a halide in r²SCAN is typically 25 to 35% too narrow, by our tests."], "structure": {"cell": {"a": 5.047, "b": 7.655, "c": 7.154, "beta": 94.02}, "sites": [["Ra", "2e", 0.0354, 0.25, 0.3073], ["Ta", "2e", 0.4539, 0.25, 0.7822], ["F", "2e", 0.1536, 0.25, 0.935], ["F", "2e", 0.6122, 0.25, 0.0409], ["F", "2e", 0.5823, 0.25, 0.5252], ["F", "4f", 0.2026, 0.0819, 0.6476], ["F", "4f", 0.3356, 0.541, 0.2082]], "relaxed_in": "r²SCAN", "before_relaxation": {"source": "a guess, made by putting other elements into another crystal's structure, with its cell estimated from like compounds, by learned potentials and a fit to DFT's volumes", "space_group": "P2_1/m", "cell": {"a": 5.085, "b": 7.612, "c": 7.108, "beta": 94.19}, "sites": [["Ra", "2e", 0.0304, 0.25, 0.2944], ["Ta", "2e", 0.4508, 0.25, 0.7823], ["F", "2e", 0.1342, 0.25, 0.9194], ["F", "2e", 0.5802, 0.25, 0.0489], ["F", "2e", 0.5945, 0.25, 0.5305], ["F", "4f", 0.2136, 0.0801, 0.6389], ["F", "4f", 0.3346, 0.5422, 0.1968]]}}, "values": {"formation_energy_eV_per_atom": -3.82, "energy_above_hull_meV_per_atom": 12, "cohesive_energy_eV_per_atom": 5.55, "band_gap_eV": 6.42, "gap_is_direct": false, "least_direct_gap_eV": 6.49, "density_g_per_cm3": 6.5, "volume_Å3_per_atom": 15.32, "magnetic_order": "none", "formation_energy_with_spin_orbit_eV_per_atom": -3.815, "band_gap_with_spin_orbit_eV": 6.39, "least_direct_gap_with_spin_orbit_eV": 6.44, "dimensions_of_bonding": 3, "is_polar": false, "nearest_neighbours_Å": {"Ta–F": 1.92, "Ra–F": 2.76}, "neighbours": {"Ra": "10 F at 2.76 to 3.07 Å [1 more F at 3.59 Å]", "Ta": "7 F at 1.92 to 2.00 Å", "F1, F2 and F5": "1 Ta at 1.92 to 1.96 Å and 1 Ra at 2.76 to 2.81 Å", "F3 and F4": "1 Ta at 1.99 to 2.00 Å and 2 Ra at 2.83 to 3.07 Å"}, "shortest_distances_of_other_pairs_Å": {"Ra–Ta": 3.87}, "lowest_mixture_of_other_formulas": [{"formula": "TaF5", "space_group": "C2/m", "share_of_atoms": 0.667, "formation_energy_eV_per_atom": -3.468, "structure_is_from": "the Materials Project"}, {"formula": "RaF2", "space_group": "Fm-3m", "share_of_atoms": 0.333, "formation_energy_eV_per_atom": -4.072}], "energy_above_that_mixture_meV_per_atom": -150}, "notes_on_the_results": {"notes": ["DFT reaches this structure both by itself and after a learned potential has taken the relaxation's first steps. No distortion of lower symmetry was looked for, except any that an order of spins or orbitals brings, so the crystal may be unstable against one.", "Through its 10 F, Ra shares a face with 1 Ta, edges with 2 Ra, and corners with 2 Ra and 7 Ta. Through its 7 F, Ta shares a face with 1 Ra, and corners with 7 Ra.", "The crystal lies 12 meV per atom above another structure of this formula, one built by analogy with a form of BaTaF₇, in space group Pa-3. That structure has a formation energy of −3.832 eV per atom and 14.3 Å³ per atom, and is listed with 72 atoms in its primitive cell. On its own mesh of k-points, that structure's gap is 6.5 eV in r²SCAN.", "The relaxed crystal is itself among the listed phases, one built by analogy with a form of SrTaF₇.", "No moments survive from a start with parallel spins.", "The band gap is indirect, from Γ to the zone-boundary point k = (0, 0, 0.5). The least direct gap lies at a point near k = (0.04, 0.04, −0.33). Here k is in the reciprocal axes of the conventional cell."]}, "run_times": {"relaxation_and_ground_state": ["The learned potential PET-MAD, first guess at the structure, which DFT may not use (18 atoms): 21 s on 4 vCPUs (AMD EPYC).", "r²SCAN single point, 3 runs (18 atoms): from 15 s (24 k-points) to 71 s (45 k-points, spin-polarised) on 4 vCPUs (Intel Xeon), summing to 2.6 min.", "r²SCAN single point (18 atoms, 144 k-points): 14 s on 16 vCPUs (Intel Xeon).", "r²SCAN relaxation (18 atoms, 45 k-points, 11 steps): 61 s on 16 vCPUs (Intel Xeon).", "r²SCAN relaxation (18 atoms, 24 k-points, 8 steps): 1.8 min on 4 vCPUs (Intel Xeon).", "r²SCAN single point with band energies, 2 runs (18 atoms, 45 k-points): 5 s (bands at 44 k-points) and 20 s (bands at 87 k-points) on 16 vCPUs.", "r²SCAN single point with band energies (18 atoms, 45 k-points, bands at 9 k-points): 18 s on 4 vCPUs (Intel Xeon).", "r²SCAN+SOC single point with band energies (18 atoms, 24 k-points, bands at 15 k-points): 97 s on 16 vCPUs (Intel Xeon).", "Together these used 73 vCPU-minutes."]}}